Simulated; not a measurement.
{"formula": "LiTl2IrCl6", "space_group": "P-3m1", "property": "electric field gradients and quadrupole couplings", "method": {"name": "r²SCAN+rVV10", "program": "dft", "known_error": "These runs use's own PAW data, which differ from the ground state's."}, "notes": ["The gradients are for atoms at rest. Vzz is the tensor's principal value of largest size. A coupling is the size of eQVzz/h, for the isotope's tabulated quadrupole moment Q (Stone, IAEA, INDC(NDS)-0833, 2021).", "Spin–orbit coupling is left out, which can move the gradients at and beside Tl and Ir. In our tests it moved some heavy elements' by next to nothing, and Bi's in Bi₂Se₃ by over half.", "We haven't compared a gradient at Tl with measurement, so the known error doesn't cover it.", "The remaining notes are on the crystal's structure and ground state.", "In our tests on compounds of Rh, Ir, Pd, Pt or Au with oxygen or a halogen, the gap in r²SCAN+rVV10 was typically 30 to 50% narrower than HSE06's, which may itself be too wide.", "With spin–orbit coupling a gap in r²SCAN+rVV10 is usually too narrow, so it needn't be nearer the real one than the gap without."], "structure": {"cell": {"a": 6.827, "c": 5.9}, "sites": [["Li", "1a", 0, 0, 0], ["Tl", "2d", "1/3", "2/3", 0.2882], ["Ir", "1b", 0, 0, 0.5], ["Cl", "6i", 0.1627, 0.8373, 0.7301]], "relaxed_in": "r²SCAN+rVV10", "starting_structure": "a calculated one, made by putting other elements into a structure from the Materials Project or the Crystallography Open Database and relaxing it with the learned potential PET-OMat"}, "values": {"sites": {"Li": {"Vzz_1e21_V_per_m2": 0.028, "asymmetry": 0.0, "isotope": "7Li", "quadrupole_coupling_size_MHz": 0.027, "highest_NQR_line_MHz": 0.013}, "Tl": {"Vzz_1e21_V_per_m2": 2.8, "asymmetry": 0.0}, "Ir": {"Vzz_1e21_V_per_m2": 1.18, "asymmetry": 0.0, "Vzz_axis": "along c", "isotope": "191Ir", "quadrupole_coupling_size_MHz": 23.3, "highest_NQR_line_MHz": 11.7}, "Cl": {"Vzz_1e21_V_per_m2": 17.7, "asymmetry": 0.11, "isotope": "35Cl", "quadrupole_coupling_size_MHz": 35.0, "highest_NQR_line_MHz": 17.5}}}, "ground_state": {"method": "r²SCAN+rVV10", "program": "dft", "energy_above_hull_meV_per_atom": 0, "magnetic_order": "none"}, "notes_on_the_results": {"notes": ["By Löwdin's projections in the DFT code, Ir's d orbitals hold 7.69 electrons, and dxy + dx²−y² − (dxz + dyz)/2 − dz² is −0.01, with z along the axis of Vzz. These counts move charge from anions to cations, so they compare only between sites with like neighbours, and to about 0.03 electron. A positive imbalance makes Vzz more positive, but uneven p orbitals, which aren't counted, often outweigh it.", "The gradient at Ir is less sure than the known error says."]}, "run_times": {"this_property": ["r²SCAN+rVV10 single point with electric field gradients (10 atoms, 180 k-points): 13 s on 4 vCPUs (Intel Xeon).", "r²SCAN+rVV10 single point (10 atoms, 180 k-points): 18 s on 4 vCPUs (Intel Xeon).", "Together these used 2.1 vCPU-minutes."]}}